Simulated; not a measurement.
{"formula": "K3Sn2Br7", "space_group": "I4/mmm", "property": "relaxed structure and formation energy", "method": {"name": "r²SCAN+rVV10", "program": "dft"}, "notes": ["A learned potential took the relaxation's first steps, and DFT finished it. No distortion of lower symmetry was looked for, except any that an order of spins or orbitals brings, so the crystal may be unstable against one.", "The values with spin–orbit coupling rest on a further run, with no atom moved. All the others leave it out.", "The hull is built from a list of measured and predicted phases of these elements, in the same method. Most of those were relaxed by a learned potential and then loosely by DFT, which in a few left the potential's cell as it was.", "A label such as K1 counts that element's sites, in the structure's order.", "The formation energy is relative to bcc K, grey Sn and solid Br₂.", "Our list of phases has no other structure of this formula, so none was compared.", "With spin–orbit coupling a gap in r²SCAN+rVV10 is usually too narrow, so it needn't be nearer the real one than the gap without."], "caution": "Some of these results are doubtful; see the notes after them.", "values": {"formation_energy_eV_per_atom": -1.33, "energy_above_hull_meV_per_atom": 92, "cohesive_energy_eV_per_atom": 3.0, "band_gap_eV": 0.96, "gap_is_direct": true, "least_direct_gap_eV": 0.96, "density_g_per_cm3": 3.31, "volume_Å3_per_atom": 38.16, "magnetic_order": "none", "formation_energy_with_spin_orbit_eV_per_atom": -1.324, "band_gap_with_spin_orbit_eV": 0.76, "least_direct_gap_with_spin_orbit_eV": 0.76, "dimensions_of_bonding": 3, "is_polar": false, "nearest_neighbours_Å": {"Sn–Br": 2.83, "K–Br": 3.17}, "neighbours": {"K1": "12 Br (8 at 4.03 and 4 at 4.06 Å) [KBr₁₂ cuboctahedron]", "K2": "5 Br (1 at 3.17 and 4 at 3.55 Å) [4 more Br at 4.16 Å]", "Sn": "6 Br (1 at 2.83, 4 at 2.88 and 1 at 2.96 Å) [SnBr₆ octahedron]", "Br1": "2 Sn at 2.96 Å (180° apart) and 4 K at 4.06 Å", "Br2": "1 Sn at 2.83 Å and 1 K at 3.17 Å", "Br3": "2 Sn at 2.88 Å (175° apart) and 4 K (2 at 3.55 and 2 at 4.03 Å)"}, "lowest_mixture_of_other_formulas": [{"formula": "KSn2Br5", "space_group": "I4/mcm", "share_of_atoms": 0.667, "formation_energy_eV_per_atom": -1.143, "structure_is_from": "the Materials Project"}, {"formula": "KBr", "space_group": "Fm-3m", "share_of_atoms": 0.333, "formation_energy_eV_per_atom": -1.979, "structure_is_from": "the Materials Project"}], "energy_above_that_mixture_meV_per_atom": 92}, "structure": {"cell": {"a": 5.747, "c": 27.73}, "sites": [["K", "2a", 0, 0, 0], ["K", "4e", 0, 0, 0.1771], ["Sn", "4e", 0, 0, 0.3933], ["Br", "2b", 0, 0, 0.5], ["Br", "4e", 0, 0, 0.2915], ["Br", "8g", 0, 0.5, 0.1021]], "relaxed_in": "r²SCAN+rVV10", "before_relaxation": {"source": "a calculated one from the Alexandria database", "space_group": "I4/mmm", "cell": {"a": 5.86, "c": 28.239}, "sites": [["K", "2a", 0, 0, 0], ["K", "4e", 0, 0, 0.1783], ["Sn", "4e", 0, 0, 0.3933], ["Br", "2b", 0, 0, 0.5], ["Br", "4e", 0, 0, 0.2923], ["Br", "8g", 0, 0.5, 0.1033]]}}, "notes_on_the_results": {"notes": ["Through its 6 Br, Sn shares corners with 5 Sn (Sn–Br–Sn 175 to 180°). That count leaves out K.", "No moments survive from a start with parallel spins.", "The band gap is direct, at the zone-boundary point k = (0.5, 0.5, 0). Here k is in the reciprocal axes of the conventional cell.", "At its size, the gap in r²SCAN+rVV10 is typically 20 to 40% too narrow, by our tests, and can be under half the real one."], "on_the_method": {"known_error": "On compounds with a large volume per atom in our tests, it missed measured formation enthalpies by 0.06 eV per atom and volumes by 1.7% on average. Its competing phases and elements may have used any of our builds. Put on one zero, their energies agreed within 0.13 meV per atom in nine of ten, but about one magnetic run in fifty ended in another state."}}, "run_times": {"relaxation_and_ground_state": ["The learned potential PET-MAD, first guess at the structure, which DFT may not use (12 atoms): 11 s on 4 vCPUs (AMD EPYC).", "r²SCAN+rVV10 single point, 2 runs (12 atoms, 25 k-points): 10 s and 15 s (spin-polarised) on 4 vCPUs (Intel Xeon).", "r²SCAN+rVV10 relaxation (12 atoms, 25 k-points, 7 steps): 29 s on 4 vCPUs (Intel Xeon).", "r²SCAN+rVV10 relaxation (12 atoms, 100 k-points, 3 steps): 9 s on 16 vCPUs (Intel Xeon).", "r²SCAN+rVV10 single point with band energies (12 atoms, 64 k-points, bands at 46 k-points): 9 s on 16 vCPUs (Intel Xeon).", "r²SCAN+rVV10 single point with band energies (12 atoms, 64 k-points, bands at 9 k-points): 20 s on 4 vCPUs (Intel Xeon).", "r²SCAN+rVV10+SOC single point with band energies, 2 runs (12 atoms, 25 k-points): 17 s (bands at 8 k-points) and 17 s (with a search for the band edges over many further k-points) on 16 vCPUs (Intel Xeon).", "Together these used 20 vCPU-minutes."]}}